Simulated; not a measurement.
{"formula": "Mg5Al9", "space_group": "R-3m", "property": "electric field gradients and quadrupole couplings", "method": {"name": "r²SCAN", "program": "dft", "known_error": "In our tests on 74 crystals, 83 quadrupole couplings of various elements lay typically 10% from the measured ones, and within 25% four times in five, though small ones can be far off."}, "notes": ["The gradients are for atoms at rest. Vzz is the tensor's principal value of largest size. A coupling is the size of eQVzz/h, for the isotope's tabulated quadrupole moment Q (Stone, IAEA, INDC(NDS)-0833, 2021). A site's number counts its element's sites in the structure's order."], "caution": "Some of these results are doubtful; see the notes after them.", "structure": {"cell": {"a": 5.349, "c": 32.26}, "sites": [["Mg", "3a", 0, 0, 0], ["Mg", "6c", 0, 0, 0.1827], ["Mg", "6c", 0, 0, 0.2779], ["Al", "3b", 0, 0, 0.5], ["Al", "6c", 0, 0, 0.3627], ["Al", "18h", 0.1636, 0.8364, 0.0979]], "relaxed_in": "r²SCAN", "starting_structure": "a guess, made by putting other elements into another crystal's structure, and relaxing or resizing it with learned potentials"}, "values": {"sites": {"Mg1": {"Vzz_1e21_V_per_m2": 0.29, "asymmetry": 0.0, "isotope": "25Mg", "quadrupole_coupling_size_MHz": 1.39, "highest_NQR_line_MHz": 0.416}, "Mg2": {"Vzz_1e21_V_per_m2": -0.03}, "Mg3": {"Vzz_1e21_V_per_m2": -0.6, "asymmetry": 0.0, "isotope": "25Mg", "quadrupole_coupling_size_MHz": 2.88, "highest_NQR_line_MHz": 0.864}, "Al1": {"Vzz_1e21_V_per_m2": -0.76, "asymmetry": 0.0, "Vzz_axis": "along c", "isotope": "27Al", "quadrupole_coupling_size_MHz": 2.71, "highest_NQR_line_MHz": 0.812}, "Al2": {"Vzz_1e21_V_per_m2": -1.49, "asymmetry": 0.0, "Vzz_axis": "along c (towards a neighbouring Mg)", "isotope": "27Al", "quadrupole_coupling_size_MHz": 5.29, "highest_NQR_line_MHz": 1.59}, "Al3": {"Vzz_1e21_V_per_m2": -0.78, "asymmetry": 0.83, "Vzz_axis": "at 31° to its shortest bond (to Al)", "isotope": "27Al", "quadrupole_coupling_size_MHz": 2.78, "highest_NQR_line_MHz": 0.756}}}, "ground_state": {"method": "r²SCAN", "program": "dft", "energy_above_hull_meV_per_atom": 56, "magnetic_order": "none"}, "notes_on_the_results": {"notes": ["By Löwdin's projections, Al1's p orbital along the axis of Vzz holds 0.73 electrons, and the two across it 0.96 each on average; Al2's p orbital along the axis of Vzz holds 0.87 electrons, and the two across it 0.88 each on average; Al3's p orbital along the axis of Vzz holds 0.74 electrons, and the two across it 0.91 each on average. These counts move charge from anions to cations, so they compare only between sites with like neighbours, and to about 0.03 electron. In our tests such counts followed large changes of a gradient, but not always those of about 10%.", "At Mg1, Mg2 and Mg3, a coarser mesh of k-points may change the gradient by up to a quarter, or by 0.04 × 10²¹ V/m² where it is small.", "At Mg2 the asymmetry comes out as 0.00, and 25Mg's coupling and highest NQR line as 0.148 and 0.045 MHz. Only Vzz is given as a value, and it shows only that the gradient is near zero, since in a metal so small a one may be mostly the k-mesh's noise.", "Where the asymmetry is near 1, Vzz's sign and axis say little."]}, "run_times": {"this_property": ["r²SCAN single point with electric field gradients, 2 runs (14 atoms): 4 s (392 k-points) and 7 s (722 k-points) on 16 vCPUs (AMD EPYC).", "r²SCAN single point (14 atoms, 392 k-points): 6 s on 16 vCPUs (AMD EPYC).", "Together these used 4.5 vCPU-minutes."]}}